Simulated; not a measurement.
{"formula": "FeCoGa2", "space_group": "I4/mmm", "property": "relaxed structure and formation energy", "method": {"name": "r²SCAN", "program": "dft", "known_error": "On magnetic metals in our tests, it missed measured formation enthalpies by 0.08 eV per atom and volumes by 2% on average. Its competing phases and elements may have used one too. Put on one zero, their energies agreed within 0.13 meV per atom in nine of ten, but about one magnetic run in fifty ended in another state."}, "notes": ["A learned potential took the relaxation's first steps, and DFT finished it. No distortion of lower symmetry was looked for, except any that an order of spins or orbitals brings, so the crystal may be unstable against one.", "The hull is built from a list of measured and predicted phases of these elements, in the same method. Most of those were relaxed by a learned potential and then loosely by DFT, which in a few left the potential's cell as it was.", "In our tests the cohesive energies of 22 transition metals missed by 0.4 eV per atom on average, and a compound carries its elements' errors in proportion.", "The states at the Fermi level are averaged over about 0.1 eV.", "The formation energy is relative to ferromagnetic bcc Fe, ferromagnetic fcc Co (lower in r²SCAN than its usual form) and α-Ga.", "r²SCAN puts the magnetic metals Cr, Fe and Co too low in energy beside many of their compounds, so one that has been made can seem unstable, most of all where that element is among its competing phases. In our tests, the formation energies of CoSb, Co₂P, Zr₂Co, HfCo₂, FeGe, FeSi and Cr₃Si lay about 0.1 to 0.2 eV per atom above measured ones, but those of Pt's alloys with Cr or Fe (CrPt₃, FePt, FePt₃ and Fe₃Pt) lay about as far below.", "r²SCAN can give a metal moments that are too large, or that the real one lacks, and can choose the wrong order."], "caution": "Some of these results are doubtful; see the notes after them.", "structure": {"cell": {"a": 3.906, "c": 6.382}, "sites": [["Fe", "2a", 0, 0, 0], ["Co", "2b", 0, 0, 0.5], ["Ga", "4d", 0, 0.5, 0.25]], "relaxed_in": "r²SCAN", "before_relaxation": {"source": "a calculated one from the Alexandria database", "space_group": "Fm-3m", "cell": {"a": 5.764}, "sites": [["Fe", "4a", 0, 0, 0], ["Co", "4b", 0.5, 0.5, 0.5], ["Ga", "8c", 0.25, 0.25, 0.25]]}}, "values": {"formation_energy_eV_per_atom": -0.085, "energy_above_hull_meV_per_atom": 103, "cohesive_energy_eV_per_atom": 3.85, "band_gap_eV": 0.0, "states_at_fermi_level_per_eV_per_atom": 0.29, "unenhanced_sommerfeld_coefficient_mJ_per_K2_per_mol_of_atoms": 0.69, "density_g_per_cm3": 8.67, "volume_Å3_per_atom": 12.17, "magnetic_order": "antiferromagnetic", "kind_of_order_is_decided_in_this_method": true, "net_moment_μB_per_formula_unit": 0.0, "dimensions_of_bonding": 3, "is_polar": false, "nearest_neighbours_Å": {"Co–Ga": 2.52, "Fe–Ga": 2.52}, "neighbours": {"Fe": "8 Ga at 2.52 Å and 4 Co at 2.76 Å [cuboctahedron]", "Co": "8 Ga at 2.52 Å and 4 Fe at 2.76 Å [cuboctahedron]", "Ga": "4 Fe at 2.52 Å, 4 Co at 2.52 Å and 4 Ga at 2.76 Å [cuboctahedron]"}, "shortest_distances_of_other_pairs_Å": {"Fe–Fe": 3.91, "Co–Co": 3.91}, "lowest_mixture_of_other_formulas": [{"formula": "CoGa3", "space_group": "P4_2/mnm", "share_of_atoms": 0.5, "formation_energy_eV_per_atom": -0.187, "structure_is_from": "the Materials Project"}, {"formula": "Fe3Ga", "space_group": "Pm-3m", "share_of_atoms": 0.25, "formation_energy_eV_per_atom": -0.126, "structure_is_from": "the Materials Project"}, {"formula": "Co2FeGa", "space_group": "Fm-3m", "share_of_atoms": 0.25, "formation_energy_eV_per_atom": -0.252, "structure_is_from": "the Materials Project"}], "energy_above_that_mixture_meV_per_atom": 103}, "notes_on_the_results": {"notes": ["The crystal's relaxation began in space group Fm-3m with 4 atoms in the primitive cell, and didn't keep that symmetry.", "Another structure of this formula, one from the Materials Project in space group P4/mmm, lies 11 meV per atom below the crystal. That structure has a formation energy of −0.096 eV per atom and 12.2 Å³ per atom, and is listed with 4 atoms in its primitive cell. On its own mesh of k-points, that structure's gap is zero in r²SCAN.", "Against the structure on which the magnetic orders were first compared, the lowest one's relaxation strains the crystal by up to 10.0%.", "Its electrons could fill whole bands, but these overlap the next by at least 0.94 eV."]}, "run_times": {"relaxation_and_ground_state": ["The learned potential PET-OMat, first guess at the structure, which DFT may not use (4 atoms): 10 s on 4 vCPUs (AMD EPYC).", "r²SCAN single point, 8 runs (spin-polarised): from 9 s (4 atoms, 9×9×9 k-mesh, light settings) to 7.6 min (8 atoms, 512 k-points, light settings) on 4 vCPUs (AMD EPYC), summing to 21 min.", "r²SCAN relaxation (4 atoms, 9×9×9 k-mesh, spin-polarised, 5 steps): 13 s on 4 vCPUs (AMD EPYC).", "r²SCAN relaxation, 5 runs (spin-polarised): from 7 s (8 atoms, 384 k-points, 4 steps) to 14 s (8 atoms, 360 k-points, 8 steps) on 16 vCPUs (AMD EPYC), summing to 53 s.", "r²SCAN single point, 10 runs: from 6 s (4 atoms, 1,024 k-points, light settings) to 30 s (8 atoms, 968 k-points, spin-polarised) on 4 vCPUs (AMD EPYC), summing to 2.5 min.", "r²SCAN single point with band energies (8 atoms, 968 k-points, bands at 209 k-points, spin-polarised): 12 s on 16 vCPUs (AMD EPYC).", "Together these used 1.9 vCPU-hours."]}}